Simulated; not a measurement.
{"step": "cyclo[CH2CH2CH2CHCHCH]* → chd* + H*", "abbreviations": {"chd": "1,3-cyclohexadiene, C6H8"}, "face": "RuAl(100)", "about": "Part of a network of reactions for the thermal atomic layer deposition of RuAl on itself. The slab was cut from the crystal at rev-vdW-DF2's lattice (a = 2.993 Å), and is 8.8 Å thick, with its lowest 57% of atoms held and Al outermost. In rev-vdW-DF2 it had the lowest surface energy of 8 endings of 5 low-index faces that aren't polar, each in its smallest cell, at chemical potentials midway between those of the film's equilibria with its two neighbouring solids. In rev-vdW-DF2's tests of this slab with Cl, CO and an adatom, a finer k-mesh than the energies' moved an energy of adsorption by up to 0.02 eV (0.9%), a wider cell (where the site was the same) by 0.02 eV (0.9%), and more held layers by 0.02 eV (1.2%), where the percentages are of those energies' mean size.", "method": "Plane-wave PAW DFT in our DFT code. rev-vdW-DF2 made the structures and vibrations, from starts that learned potentials proposed, and r²SCAN+rVV10, optB88-vdW and RPBE are single points on those structures. optB88-vdW is close kin to rev-vdW-DF2, so their agreement shows little, and RPBE has no dispersion, so it binds large fragments too weakly. A star marks what is adsorbed. Each fragment is alone in its cell on a clean face, where a film that grows is crowded and rough. Energies are electronic, with no zero-point energy unless they say so. The slab is Al48Ru36, with its lowest 48 atoms held, in a cell of 1.07 nm² by 27.5 Å, with a dipole correction. Its k-mesh is 2×2 shifted for structures and 3×3 for energies, which are extrapolated from a Gaussian smearing of 0.2 eV. Each energy had a search for lower electronic states. rev-vdW-DF2's also tested for a magnet, and the other methods have spin only where it found one. Wavenumbers are with the slab held still, so by the reduced mass the stretch of a bond to one of its atoms is too low, by up to about half where that atom is much the lighter. Reactants and products are each at their lowest found, and apart, from runs that aren't among those timed here. Atoms count as bonded within 1.22 times the sum of their covalent radii plus 0.1 Å, and hollows of different stacking aren't told apart.", "search": "The learned potential PET-MAD began 18 scans and 40 guesses with the bonds half made, and refined the lowest, which it also tried at 24 other places. Another learned potential climbed from 32 copies of the lowest tops. DFT tried 3 of the lowest paths, and a lower one may exist. Moves between sites and conformers are taken to be faster than the step. One calculator jumped between all these structures, which is the likely cause of any warning on its trajectory's energy.", "known_errors": ["Against 15 barriers of small molecules on Ru, Rh, Ir and NiAl, derived from measurements (three are those of functionals that match molecular beams, one of them RPBE), the mean absolute error was 0.41 eV (46% of the mean size) in rev-vdW-DF2, 0.50 (55%) in r²SCAN+rVV10, 0.35 (39%) in optB88-vdW and 0.16 (18%) in RPBE. On average rev-vdW-DF2 put the 7 from the gas 0.56 eV (77%) too low, the 5 splittings on the surface 0.29 eV (31%) too low and the 3 recombinations 0.28 eV (22%) too high. In rev-vdW-DF2, 29 differences between them of over 0.2 eV (0.87 on average) were 58% off, and 86% had the right sign. So rev-vdW-DF2 missed our pass mark (0.2 eV and 25%, with differences under 50% off and 85% right in sign). RPBE met it. Trends between faces are barely tested. No measured case had a halogen, a precursor or a large ligand, or was on Mo or a silicide.", "A random 162 steps were searched again on PET-MAD alone, about three times as hard and from another seed. In rev-vdW-DF2 its top was over 0.1 eV lower (about 14% of a typical barrier) in 24, and that much higher in 11. Only 10 of the lower ones were converged saddles that lead to the products, and those were at most 0.5 eV lower.", "As a test of the program alone, VASP made r²SCAN+rVV10 single points on the same structures for 1099 steps of smaller fragments without spin. Its barriers differed from our DFT code's by a mean 0.004 eV (0.6% of their mean size), and by at most 0.03."], "outcome": "The top is a saddle that was converged on DFT's forces, with a negative curvature along its mode. DFT relaxations from its two sides gave the structures before and after it. Those could stop at 0.05 eV/Å, so either may be a shelf and no true minimum.", "top_above_the_reactants_eV": {"rev-vdW-DF2": 1.18, "r²SCAN+rVV10": 1.22, "optB88-vdW": 1.26, "RPBE": 1.38, "range": "0.20 eV, 16% of their mean size (0.08 eV without RPBE)"}, "reaction_energy_eV": {"rev-vdW-DF2": 0.11, "r²SCAN+rVV10": 0.33, "optB88-vdW": 0.03, "RPBE": 0.17, "range": "0.30 eV, 188% of their mean size (0.30 eV without RPBE)", "signs": "too near zero to tell"}, "rates": {"about": "By transition-state theory, at kT/h over the highest in free energy of the top and the two sides, with no tunnelling, diffusion or count of equivalent paths. Where two fragments meet, a constant is per site, and is to be multiplied by both coverages. The adsorbate's atoms vibrate harmonically on a rigid slab, with imaginary modes and those under 50 cm⁻¹ raised to that, which understates the entropy of what is loosely bound.", "°C": [200, 300, 400], "forward": {"rev-vdW-DF2_zero_point_change_to_the_top_eV": -0.17, "rev-vdW-DF2_prefactor_over_the_top_at_300_°C_per_s": "3.2e+12", "log10_rate_constant_per_s": {"rev-vdW-DF2": [1.6, 3.6, 4.9], "r²SCAN+rVV10": [1.2, 3.2, 4.7], "optB88-vdW": [0.8, 2.9, 4.4], "RPBE": [-0.5, 1.8, 3.5], "range": [2.1, 1.8, 1.4], "range_without_RPBE": [0.8, 0.7, 0.5]}}, "backward": {"rev-vdW-DF2_zero_point_change_to_the_top_eV": -0.02, "rev-vdW-DF2_prefactor_over_the_top_at_300_°C_per_s": "1.2e+13", "log10_rate_constant_per_s": {"rev-vdW-DF2": [1.9, 3.9, 5.3], "r²SCAN+rVV10": [3.9, 5.5, 6.7], "optB88-vdW": [0.2, 2.5, 4.1], "RPBE": [0.5, 2.7, 4.3], "range": [3.7, 3.0, 2.6], "range_without_RPBE": [3.7, 3.0, 2.6]}}}, "in_rev-vdW-DF2": {"apart": {"cyclo[CH2CH2CH2CHCHCH]*": "C to 1 Al (×2)", "chd*": "C to 1 Al (×3)", "H*": "H to 1 Al"}, "along_the_path": {"before": {"eV_against_the_top_on_the_structures_mesh": -1.05, "parting_C11–H12_Å": 1.11, "bonded": "C to 1 Al (×2)"}, "top": {"eV_against_the_top_on_the_structures_mesh": 0.0, "parting_C11–H12_Å": 1.51, "bonded": "C to 1 Al (×3); H to 1 Al"}, "after": {"eV_against_the_top_on_the_structures_mesh": -1.09, "parting_C11–H12_Å": 2.4, "bonded": "C to 1 Al (×3); H to 1 Al; H to 1 Ru"}}, "at_the_top": {"bonds_to_the_slab_Å": {"C3–Al(s)": [2.09], "C11–Al(s)": [2.55], "H12–Al(s)": [1.82], "C14–Al(s)": [2.52]}, "own_bonds_Å": {"C1–C3": 1.48, "C3–C5": 1.54, "C5–C8": 1.53, "C8–C11": 1.52, "C1–C14": 1.38, "C11–C14": 1.46}, "bader_charge_e": -1.39, "bader_charges_e": {"C1": -0.14, "C3": -0.52, "C5": 0.06, "C8": 0.04, "C11": -0.22, "C14": -0.2}, "work_function_eV": {"clean": 3.36, "with_it": 3.31}, "largest_move_of_a_slab_atom_Å": 0.27, "wavenumbers_cm-1": "1264i 88 99 104 200 213 264 310 399 495 512 559 717 731 764 816 844 890 904 942 995 1011 1034 1048 1086 1117 1130 1184 1237 1282 1286 1326 1367 1403 1416 1438 1508 2563 2891 2934 2943 2945 2960 3033 3065", "structure_Å": "C1 0.00 0.00 2.43; H2 0.26 1.05 2.59; C3 1.07 -1.01 2.32; H4 2.02 -0.59 2.68; C5 0.69 -2.26 3.15; H6 1.45 -3.05 3.02; H7 0.69 -1.99 4.22; C8 -0.69 -2.82 2.80; H9 -1.11 -3.39 3.65; H10 -0.57 -3.63 2.01; C11 -1.68 -1.78 2.29; H12 -1.21 -1.85 0.86; H13 -2.72 -2.02 2.55; C14 -1.33 -0.37 2.49; H15 -2.11 0.36 2.70; Al(s) 1.38 -1.29 0.27; Al(s) -2.81 -2.14 0.04; Al(s) -1.09 0.40 0.09"}}, "run_times": ["a search for a fragment's poses with the learned potential PET-MAD (99 atoms): 772 s on 16 vCPUs (AMD EPYC).", "a search for a step's saddles with the learned potential PET-MAD (99 atoms): 1,277 s on 16 vCPUs (AMD EPYC).", "rev-vdW-DF2 search for a saddle and its ends in our DFT code, with the learned potential PET-MAD choosing the steps (99 atoms): 961 s on 16 vCPUs (AMD EPYC).", "rev-vdW-DF2 relaxation of a slab in our DFT code (84 atoms): 28 s on 16 vCPUs (AMD EPYC).", "rev-vdW-DF2 single point on a slab in our DFT code, with a search for lower electronic states, 3 runs (84 to 99 atoms): 16 to 337 s each on 16 vCPUs (AMD EPYC).", "r²SCAN+rVV10 single point on a slab in our DFT code, with a search for lower electronic states, 2 runs (84 to 99 atoms): 105 to 164 s each on 16 vCPUs (AMD EPYC).", "optB88-vdW single point on a slab in our DFT code, with a search for lower electronic states, 2 runs (84 to 99 atoms): 30 to 59 s each on 16 vCPUs (AMD EPYC).", "RPBE single point on a slab in our DFT code, with a search for lower electronic states, 2 runs (84 to 99 atoms): 25 to 45 s each on 16 vCPUs (AMD EPYC).", "searches for saddles and their ends with a learned potential, and not DFT (99 atoms): 11 s on one shared H100.", "rev-vdW-DF2 force constants of an adsorbate by finite differences in our DFT code, 3 runs (99 atoms): 469 to 598 s each on 16 vCPUs (AMD EPYC)."]}